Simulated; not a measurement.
{"formula": "Mg3BeAl8O16", "space_group": "P6_3mc", "property": "elastic stiffness", "method": {"name": "r²SCAN, from the stresses under strains of about 1% with the atoms relaxed, at 0 K", "program": "dft", "known_error": "In our tests of r²SCAN on semiconductors and insulators without moments, the bulk modulus was typically 6% from the measured one (167 crystals), and the shear modulus 4%, mostly too high (57)."}, "notes": ["The constants are the independent ones, in Voigt's notation, with x along a and y in the plane of a and b.", "The first three moduli are a polycrystal's, as Hill's means of Reuss's and Voigt's bounds, and they give the sound speeds and the Debye temperature. The hydrostatic bulk modulus is a single crystal's, in the limit of zero pressure. The minimum conductivity is Cahill's estimate of what vibrations alone would carry in the same solid fully disordered, at high temperature, and isn't the crystal's.", "An elastically stable crystal can still have unstable vibrations.", "The remaining notes are on the crystal's structure and ground state.", "The gap in r²SCAN is typically 20 to 30% too narrow, by our tests."], "caution": "The crystal's structure or ground state is in some doubt; see the notes after the results.", "values": {"bulk_modulus_GPa": 204, "shear_modulus_GPa": 119, "young_modulus_GPa": 300, "poisson_ratio": 0.26, "elastically_stable": true, "elastic_constants_GPa": {"C11": 375, "C12": 136, "C13": 98.1, "C33": 421, "C44": 103}, "density_g_per_cm3": 3.59, "hydrostatic_bulk_modulus_GPa": 204, "bulk_modulus_bounds_GPa": [204, 204], "shear_modulus_bounds_GPa": [118, 121], "universal_anisotropy_index": 0.13, "bulk_over_shear_modulus": 1.71, "young_moduli_along_x_y_z_GPa": [315, 315, 383], "linear_compressibilities_along_x_y_z_per_TPa": [1.65, 1.65, 1.61], "longitudinal_sound_speed_km_per_s": 10.1, "transverse_sound_speed_km_per_s": 5.76, "mean_sound_speed_km_per_s": 6.4, "debye_temperature_K": 912, "minimum_lattice_thermal_conductivity_W_per_m_K": 2.7}, "measured": ["Measured: density 3.61 g/cm³ (taaffeite, single crystal).", "Measured: density 3.6 g/cm³ (taaffeite, single crystal)."], "structure": {"cell": {"a": 5.68, "c": 18.323}, "sites": [["Mg", "2a", 0, 0, 0], ["Mg", "2a", 0, 0, 0.2008], ["Mg", "2b", "1/3", "2/3", 0.2665], ["Be", "2b", "1/3", "2/3", 0.0038], ["Al", "2b", "1/3", "2/3", 0.4506], ["Al", "2b", "1/3", "2/3", 0.733], ["Al", "6c", 0.1669, 0.8331, 0.8609], ["Al", "6c", 0.4984, 0.5016, 0.1066], ["O", "2a", 0, 0, 0.3088], ["O", "2b", "1/3", "2/3", 0.1615], ["O", "2b", "1/3", "2/3", 0.5483], ["O", "2b", "1/3", "2/3", 0.9165], ["O", "6c", 0.1618, 0.8382, 0.4175], ["O", "6c", 0.1853, 0.8147, 0.0476], ["O", "6c", 0.1857, 0.8143, 0.6657], ["O", "6c", 0.4807, 0.5193, 0.8003]], "relaxed_in": "r²SCAN", "starting_structure": "a measured one from the Crystallography Open Database"}, "ground_state": {"method": "r²SCAN", "program": "dft", "energy_above_hull_meV_per_atom": 0, "magnetic_order": "none"}, "notes_on_the_results": {"notes": ["The remaining notes are on the crystal's structure and ground state.", "Learned potentials relaxed some other structures of this formula and put them higher, and DFT didn't calculate them, so one may still be lower."]}, "run_times": {"this_property": ["r²SCAN relaxation in a fixed cell for the elastic constants, 5 runs (56 atoms, 50 k-points): from 14 s (1 step) to 49 s (5 steps) on 16 vCPUs (AMD EPYC), summing to 2.6 min."]}}